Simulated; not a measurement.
{"formula": "EuSe", "space_group": "Fm-3m", "property": "the thermal expansion, the Grüneisen parameter, and the volume and bulk modulus when warm", "method": {"name": "quasi-harmonic phonons, starting from the crystal as relaxed in r²SCAN+rVV10", "program": "The DFT code; the learned potential PET-OMat", "settings": {"functional": "r2SCAN", "axes": false}, "run_in": "r²SCAN+rVV10", "by_quantity": ["bulk modulus: r²SCAN+rVV10, Reuss's bound at 300 K", "Grüneisen parameter, linear thermal expansion: r²SCAN+rVV10, quasi-harmonic to first order, at 300 K", "heat capacity: r²SCAN+rVV10, quasi-harmonic to first order, at constant pressure, with the electrons' part, if any, at 300 K", "mean linear thermal expansion: r²SCAN+rVV10, quasi-harmonic to first order"], "in_general": "Phonons at a few wavevectors are calculated with the crystal pulled and pushed, after relaxing it in the chosen functional. Grüneisen's relation gives the expansion, at the volume of 0 K. Further anharmonicity and magnetic disorder are left out. For 50 simple crystals at 300 K, PBEsol and r²SCAN were typically 5–10% off measurement, and one time in ten a quarter off (Adachi, 2009; Corruccini and Gniewek, 1961; others). The DFT code gives the forces and stresses. Our own scripts take the compliance and the phonons by finite differences, and sum over the modes. Learned potentials, on structures that they relaxed, usually guide the choice of wavevectors and swelling.", "caveats": ["Learned potentials only chose its wavevectors and screened its stability.", "Here the full approximation takes each frequency as a straight line in the strain. In our test on seven cubic crystals, a fifth to a third of its rise over the first-order value came from that simplification.", "The ground state's runs didn't search the filling of the open d or f shell, so a state of lower energy, perhaps with a gap, may have been missed.", "This first-order formula was chosen here over the full quasi-harmonic one because it matched measured expansions better, and this crystal may have been among those compared."]}, "values": {"mean_linear_thermal_expansion_at_300_K_by_r²SCAN+rVV10_in_10⁻⁶/K": 13.9, "mean_linear_thermal_expansion_from_300_to_1000_K_by_r²SCAN+rVV10_in_10⁻⁶/K": 13.9, "mean_Grüneisen_parameter_at_300_K_by_r²SCAN+rVV10": 1.4, "thermal_pressure_coefficient_at_300_K_by_r²SCAN+rVV10_in_MPa/K": 2.03, "Reuss_bulk_modulus_at_300_K_by_r²SCAN+rVV10_in_GPa": "46.8 (and 49.2 at 0 K without vibrations)", "heat_capacity_at_constant_pressure_at_300_K_by_r²SCAN+rVV10_in_J/(K·mol_of_atoms)": 25.0, "volume_at_300_K_with_vibrations_by_r²SCAN+rVV10_in_Å³_per_atom": "28.45 (and 28.07 without them)", "mean_linear_thermal_expansion_at_300_K_in_the_full_quasi-harmonic_approximation_by_r²SCAN+rVV10_in_10⁻⁶/K": 14.9, "share_of_the_positive_part_of_the_expansion_at_300_K_that_modes_with_a_negative_Grüneisen_parameter_cancel_by_r²SCAN+rVV10_in_%": 0}, "structure": {"cell": {"a": 6.078}, "sites": [["Eu", "4a", 0, 0, 0], ["Se", "4b", 0.5, 0.5, 0.5]], "relaxed_in": "r²SCAN+rVV10", "starting_structure": "a measured one from the Crystallography Open Database"}, "notes_on_the_results": {"notes": ["Thermal expansion, quasi-harmonic to first order, in the DFT code with r²SCAN+rVV10. The phonons are frozen waves at 6 special wavevectors, in supercells of up to 12 atoms, with the crystal pulled and pushed by up to 0.8%. As a check, a set that samples the zone more coarsely (5 special wavevectors, in supercells of up to 8 atoms) gives a mean coefficient of 13.6 × 10⁻⁶/K and a mean Grüneisen parameter of 1.36. Both sets were chosen by the learned potential PET-OMat, which gives 17.4 × 10⁻⁶/K for the mean coefficient, on a structure that the potential relaxed and DFT didn't.", "At 300 K the mean linear coefficient is 13.9 × 10⁻⁶/K. The mean coefficient is 11.3 at 100 K, 13.5 at 200 K, 14.0 at 400 K, 14.0 at 500 K, 13.9 at 700 K, 13.6 at 1000 K and 13.3 at 1300 K, and averages 13.9 from 300 to 1000 K. The modes and the stiffness are kept as at 0 K, so a real crystal's coefficient usually rises further when hot.", "At 300 K the coefficient is the mean Grüneisen parameter, 1.40, times the heat capacity, 1.45 J/(K cm³), over three times the bulk modulus, 48.5 GPa by Reuss's bound, all at the volume that zero-point motion gives at 0 K. The first two multiply to the thermal pressure coefficient, by which the pressure rises at fixed volume: 2.03 MPa/K. The full quasi-harmonic approximation, which lets the crystal soften as it swells, gives 14.9 × 10⁻⁶/K, which is no surer. Here the full approximation takes each frequency as a straight line in the strain. In our test on seven cubic crystals, a fifth to a third of its rise over the first-order value came from that simplification.", "The lowest third of the modes, at 69 cm⁻¹ on average and with 80% of their kinetic energy on Eu, have a Grüneisen parameter of 1.07, and add 3.6 × 10⁻⁶/K to the mean coefficient. For the middle third (119 cm⁻¹, 51% on Eu) those are 1.53 and 5.0, and for the highest (148 cm⁻¹, 81% on Se) 1.74 and 5.6. In the coarser set of wavevectors the parameters differ from these by up to 0.14, and the frequencies by up to 1%. The electrons add −0.3 × 10⁻⁶/K to the mean coefficient. No mode at these wavevectors has a negative Grüneisen parameter.", "Zero-point motion changes the static crystal's volume by +0.38%, and warming to 300 K by a further +0.97%, which makes 28.45 Å³ per atom. That takes the bulk modulus from the static crystal's 49.2 GPa to 46.8. The heat capacity at 300 K is 24.6 J/(K·mol of atoms) at constant volume, and 25.0 at constant pressure. Of each, 0.3 is the electrons'.", "The calculated modes' frequencies follow, in cm⁻¹ at the volume of 0 K, with each one's Grüneisen parameter under an even pressure in brackets. At q = (1/6, 1/6, 1/6), which stands for 7.4% of the zone: 2 × 41 (1.75), 53 (1.14), 2 × 140 (2.00), 152 (1.55). At L, which stands for 3.7% of the zone: 2 × 86 (2.00), 126 (1.12), 2 × 132 (1.70), 154 (1.24). At q = (1/2, 1/6, 1/6), which stands for 22.2% of the zone: 56 (0.97), 61 (0.99), 99 (1.69), 139 (1.74), 142 (2.00), 154 (1.39). At q = (1/2, 1/2, 1/6), which stands for 22.2% of the zone: 71 (0.77), 86 (2.08), 113 (1.32), 133 (1.68), 142 (1.80), 154 (1.40). At q = (5/6, 1/6, 1/6), which stands for 22.2% of the zone: 69 (0.86), 75 (0.75), 92 (0.62), 142 (2.00), 147 (1.93), 152 (1.77). At q = (5/6, 1/2, 1/6), which stands for 22.2% of the zone: 79 (0.71), 81 (0.97), 104 (1.30), 138 (1.69), 147 (1.94), 151 (1.70). Here q is in the reciprocal axes of the conventional cell.", "In DFT the crystal is stable at the wavevectors that were calculated, near the volume that zero-point motion gives it, and hasn't been tested elsewhere. The electrons are smeared by 0.25 eV, which can hide an instability that comes from states near the Fermi level. The crystal is stable throughout the zone in the learned potential PET-OMat, on a structure that the potential relaxed and DFT didn't. Left out are defects, melting and other changes of phase, and any anharmonicity beyond the modes' shift with strain. The spins keep their order at 0 K, so what its loss does to the volume, which makes Invar and other magnets shrink, is left out too. Eu keeps one valence at every temperature here, though in some real metals that changes, and the volume with it."]}, "run_times": {"this_calculation": ["The learned potential PET-OMat, relaxation, and quasi-harmonic phonons in supercells (2-atom unit cell): 25 s on 4 vCPUs (AMD EPYC).", "r²SCAN+rVV10 single point, 6 runs (2 atoms, 16×16×16 k-mesh, spin-polarised): 21 to 34 s each on 4 vCPUs, summing to 2.7 min.", "r²SCAN+rVV10 single point, 32 runs (spin-polarised): from 63 s (4 atoms, 256 k-points) to 12 min (12 atoms, 96 k-points) on 16 vCPUs, summing to 2.8 h.", "Together these used 45 vCPU-hours."]}}